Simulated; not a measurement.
{"formula": "Na4Pd3O8", "space_group": "R-3m", "property": "orbital make-up of the electronic states", "method": {"name": "r²SCAN, with Löwdin's projections of the states", "program": "our DFT code", "known_error": "In our tests on 61 crystals, our DFT code and VASP agreed within 0.05 eV on a centre and 1 point on a share nine times in ten, but another choice of orbitals often changes a share by 10 to 60% of itself, and typically moves a centre by 0.1 eV, or by 0.3 for an early metal's d and 0.7 for a metal's p."}, "notes": ["Our DFT code projects the states on free atoms' orbitals, made orthogonal by Löwdin's method, and our own script averages over energy, so counts and shares are approximate.", "A shell's centre is the mean energy of the middle 80% of its filled states, over all its element's atoms, and its marks are the means around their 10% and 90% points. Its count includes its share of the bonds, so a formally empty shell has one too.", "What a shell has below the lowest energy that is counted, as in the 2s bands of N, O and F, is left out, so its count can be short.", "Energies are from the valence-band top, and states are counted down to −12 eV. A shell may have gaps between its marks, so its centre is a mean and needn't be a level. Weight in a distant band can pull a mark far out, and the centre too.", "The shares of the highest filled and the lowest empty state are means over any states that are degenerate with them. Those within 0.3 eV can differ, since a flatter band nearby can outweigh that state.", "The rest of the states lies in shells that aren't named, such as most elements' outer s, or in no orbital, as between the atoms. Most metals' empty p shells aren't projected on, so their neighbours' counts and shares take in part of that weight.", "The remaining notes are on the crystal's structure and ground state.", "In our tests on compounds of Rh, Ir, Pd, Pt or Au with oxygen or a halogen, the gap in r²SCAN was typically 30 to 50% narrower than HSE06's, which may itself be too wide."], "structure": {"cell": {"a": 6.114, "c": 17.065}, "sites": [["Na", "3a", 0, 0, 0], ["Na", "3b", 0, 0, 0.5], ["Na", "6c", 0, 0, 0.3544], ["Pd", "9d", 0.5, 0, 0.5], ["O", "6c", 0, 0, 0.2238], ["O", "18h", 0.1526, 0.8474, 0.1011]], "relaxed_in": "r²SCAN", "starting_structure": "a calculated one from the Alexandria database"}, "values": {"filled_shells": {"Pd 4d": {"electrons_per_atom": 7.9, "centre_eV": -3.87, "lower_mark_eV": -6.3, "upper_mark_eV": -1.0}, "O 2p": {"electrons_per_atom": 4.9, "centre_eV": -2.89, "lower_mark_eV": -6.0, "upper_mark_eV": -0.6}}, "shares_within_0.3_eV_of_the_valence_band_top_percent": {"O 2p": 69, "Pd 4d": 28, "the rest": 3}, "shares_within_0.3_eV_of_the_conduction_band_bottom_percent": {"Pd 4d": 47, "O 2p": 41, "the rest": 11}, "shares_of_the_highest_filled_state_percent": {"O 2p": 66, "Pd 4d": 31, "the rest": 3}, "shares_of_the_lowest_empty_state_percent": {"Pd 4d": 48, "O 2p": 37, "the rest": 16}}, "ground_state": {"method": "r²SCAN", "program": "our DFT code", "energy_above_hull_meV_per_atom": 46, "magnetic_order": "none"}, "run_times": {"this_property": ["Our DFT code, r²SCAN single point with density of states (15 atoms, 5×5×5 k-mesh, 11×11×11 k-mesh for the density of states): 7 s on 16 vCPUs (AMD EPYC)."]}}